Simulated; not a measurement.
{"title": "H₂O breaking the Ge–Ge back bond of (*Ge)(*GeH)₂GeF, on Ge(110), with one H on each top Ge atom", "sort": "cleavage of a back bond", "process": "chemical etching, by neutral molecules or atoms in a vacuum, with no ions, light or solvent", "equation": "(*Ge)(*GeH)₂GeF + H₂O(g) → (*GeH)₂GeF(OH) + *GeH", "notation": "A star marks an atom that is bound to the rest of the solid, a dot a dangling bond, and (g) one molecule or atom in the gas.", "surface": "Ge(110), with one H on each top Ge atom. On the reacting Ge atom, F took the place of H.", "molecules": ["H₂O, water"], "series": [{"series": "A molecule breaks one of a surface atom's bonds (the proton's relay: none; the surface: Ge(110), with one H on each top Ge atom; the site: 1; the bond: to *Ge (a back bond); the atom's end groups: F; the atom's bonds to the solid: 3)", "what_changes": "the etchant", "here": "H₂O"}, {"series": "A molecule breaks one of a surface atom's bonds (the etchant: H₂O; the proton's relay: none; the surface: Ge(110), with one H on each top Ge atom; the site: 1; the atom's end groups: F; the atom's bonds to the solid: 3; the kind of bond: one to the solid)", "what_changes": "the bond", "here": "to *Ge (a back bond)"}, {"series": "A molecule breaks one of a surface atom's bonds (the etchant: H₂O; the proton's relay: none; the surface: Ge(110), with one H on each top Ge atom; the site: 1; the bond: to *Ge (a back bond); the atom's bonds to the solid: 3)", "what_changes": "the atom's end groups", "here": "F"}, {"series": "A molecule breaks one of a surface atom's bonds (the etchant: H₂O; the proton's relay: none; the atom's end groups: F; the atom's bonds to the solid: 3; the kind of bond: one to the solid)", "what_changes": "the surface and its site, and where an atom has unlike bonds the one that breaks", "here": "Ge(110), with one H on each top Ge atom; site 1; (*Ge)(*GeH)₂GeF; bond to *Ge (a back bond)"}, {"series": "A molecule breaks one of a surface atom's bonds (the etchant: H₂O; the proton's relay: none; the surface: Ge(110), with one H on each top Ge atom; the site: 1; the atom's end groups at first: F; the kind of bond: one to the solid; the earlier steps' gas: HF)", "what_changes": "the number of earlier steps on that atom, and where an atom has unlike bonds the one that breaks", "here": "0, (*Ge)(*GeH)₂GeF, bond to *Ge (a back bond)"}], "method": {"slab": "The slab was cut from the bulk crystal, with 5 atomic layers and an H-capped back. The lowest layer and its H are held. For this record DFT relaxed all but the 24 held atoms of the slab's 84 (Ge₆₀H₂₃F), in a periodic cell of 12.00 by 11.31 Å at 90° (1.36 nm²) that is 27.5 Å high. The cell's sides and the held atoms' places were set beforehand, with our DFT code, another plane-wave PAW code.", "dft": "Plane-wave PAW DFT in VASP 6.6.1, with a cutoff of 500 eV, a 2×2 mesh of k-points shifted from Γ by 0.5 and 0.5 of a step, Gaussian smearing of 0.01 eV and a dipole correction. Each gas is one molecule in a box, at the same cutoff. The PAW datasets are VASP's F_GW_new, Ge_GW, Ge_d, H_GW and O_GW_new, whose projectors are applied in real space on slabs. Of an element's two, the one with the d shell as valence is for its atoms in the bonds that the search named, those that leave, those bound to N, O or F before the step, and a gas's. Structures were converged on r²SCAN+rVV10's own forces, to 0.045 eV/Å unless a doubt says otherwise, by our optimiser, in which a learned potential only chooses the next point. Each energy is then a single point from a fresh start, with its total moment held at a whole number. Where a closed shell on a slab had orbitals that polarise easily, or a narrow gap, a start with opposed moments was tried too, and a triplet if that won, if the gap was narrow or, in r²SCAN+rVV10, if one atom had filled and empty levels close together. A molecule with a small gap was tried at other total moments. Other methods began from r²SCAN+rVV10's moments, and on a slab kept an open shell's total. The lowest state is given, and that search can miss a lower one. The values in HSE06-D3(BJ), rev-vdW-DF2 and RPBE are such single points on r²SCAN+rVV10's structures, and not those methods' own minima or saddles. RPBE has no dispersion term, so can put a state that dispersion binds, as it does a large adsorbed molecule, far too high. Short launches in RPBE start each run, seed its spins, and print the charges of r²SCAN+rVV10's orbitals, which they then hold still. Their energies and forces, of which VASP can warn, aren't used. HSE06's exact exchange is on VASP's coarser grid (PRECFOCK = Fast), which by an estimate puts about 1% of such cases off by 0.02 to 0.05 eV, or over 10% of a small value.", "search": "Paths were searched with the potential PET-MAD (PET-MAD-S 1.6, learned from r²SCAN without spin), with D3(BJ) added. From 1 choice of reacting atoms it relaxed 109 poses with the bonds half made, tried to climb from 15 of them to saddles, and drove the bonds from 10 other starts, and found 20 paths, repeats included. 2 of the lowest paths were then tried in DFT. The record gives one that runs downhill from the gas if there is one, and otherwise the lowest, preferring those without side reactions. Each saddle has a negative curvature in DFT, and was followed down on both sides. A lower path, or another reaction altogether, may exist. Any barrier between the gas and the path's start wasn't searched for in DFT. Beside those counts, a second search from 30 new starts, with another learned potential, offered DFT one further path. The lowest product was also sought by a second search, from new starts.", "clusters": "A value “on a cluster” is the slab's in HSE06-D3(BJ), plus the named method's less HSE06-D3(BJ)'s on H17FGe7O, which is cut from each structure around the reacting atoms, with H on its 13 cut bonds. A gas is its own cluster. Those runs are PySCF's, all-electron and scalar-relativistic (X2C), with density fitting and no counterpoise correction. The functionals are in x2c-TZVPPall with added diffuse functions, and the VV10 and rVV10 terms are evaluated on densities that were converged without them. Whatever the cluster leaves out, such as most of a molecule's binding by dispersion, stays the hybrid's. As a test of the cut, the change from r²SCAN+rVV10 to HSE06-D3(BJ) in the barrier differs by 0.01 eV between cluster and slab, or 1% of that value. In six steps of deposition, ωB97M-V's values on a cluster lay a mean 0.07 eV (6%) from its values on the whole slab in our DFT code, mostly binding more, and 0.19 eV (25%) for one adsorption.", "zero_point_terms": "They are harmonic, from the vibrations of 13 atoms at and around the reacting bonds, with all the others held. DFT's are from central differences of 0.03 Å, which soften the turning of an X–H, so that a free H₂'s or HF's reads up to about 200i cm⁻¹. "}, "known_errors": ["Where 17 saddles from the same search were set against experiments, mostly for small molecules on silicon and metals, r²SCAN+rVV10's energy from the gas was off by 0.38 eV on average (70% of their mean size), and too low in 16. Against seven measured activation energies of eliminations from silanes, halodisilanes and germanes in the gas, r²SCAN+rVV10 with zero-point terms was off by 0.18 eV on average (8%), and missed our mark on the changes between like reactions (0.28 eV off, or about 100% of their mean size). On those molecules ωB97M-V (7%) and CCSD(T) (5%) met our marks. The highest step of one atom's removal didn't predict the measured activation energies of eight whole etches of Si and SiO₂, and missed our mark. Three of those, all by halogens or their atoms, had a stage for which no path to a stable product was found, and the other five were off by 0.8 eV on average (about 80%). These checks, and any counts of repeated searches, are from calculations in our DFT code, another code. The quickest 26 of 28 steps that were searched afresh in both codes had the same sort of outcome, though in one a search found only a part of the path. Their r²SCAN+rVV10 barriers and other energies differed by a mean 0.018 eV (under 2%), and by at most 0.05 eV but for two reaction energies (0.13 and 0.28 eV), whose searches probably found different products. The other 2 weren't compared.", "In a random 44 steps with a whole barrier, a harder search from another seed moved that by a mean 0.04 eV (3%), and lowered no highest saddle by over 0.05 eV, but in two it found only a barrier 0.3 or 0.5 eV (5 or 48%) higher. Of eight with a partial or stray path, it lowered one by 1.05 eV (75% of those barriers' mean). Of 11 with no barrier, it gave a saddle in one. ", "Energies are electronic ones, extrapolated to no smearing, with no zero-point, thermal or entropy terms and no spin–orbit coupling. They hold for this slab and coverage, and the slab's size wasn't varied for this case."], "reacting_bonds": {"mechanism_searched": "The reacting Ge atom gains OH, and the Ge atom from which it parts gains H.", "site_and_mechanism": "directly", "bonds_to_form": ["Ge49–O85", "Ge45–H86"], "bonds_to_break": ["O85–H86", "Ge49–Ge45"]}, "outcome": "One saddle was found on the path.", "values": [{"quantity": "barrier", "definition": "The energy of the saddle less that of the path's start.", "eV": {"r²SCAN+rVV10": 1.41, "HSE06-D3(BJ)": 1.56, "rev-vdW-DF2": 1.3, "RPBE": 1.47, "ωB97M-V on a cluster": 1.59}, "agreement": "The slab's 3 methods with dispersion span 0.26 eV, or 18% of r²SCAN+rVV10's value.", "zero_point_term_to_add_eV": {"r²SCAN+rVV10": -0.11}}, {"quantity": "saddle's energy from the gas", "definition": "The energy of the saddle less that of the reactants apart. It's negative where the saddle lies below the gas's level.", "eV": {"r²SCAN+rVV10": 1.1, "HSE06-D3(BJ)": 1.27, "rev-vdW-DF2": 1.02, "RPBE": 1.43, "ωB97M-V on a cluster": 1.32}, "agreement": "The slab's 3 methods with dispersion agree on the sign, and span 0.25 eV, or 23% of r²SCAN+rVV10's value. RPBE, without dispersion, has the same sign as r²SCAN+rVV10.", "zero_point_term_to_add_eV": {"r²SCAN+rVV10": -0.06}}, {"quantity": "reverse barrier", "definition": "The energy of the saddle less that of the path's end.", "eV": {"r²SCAN+rVV10": 0.82, "HSE06-D3(BJ)": 0.86, "rev-vdW-DF2": 0.72, "RPBE": 0.86, "ωB97M-V on a cluster": 1.01}, "agreement": "The slab's 3 methods with dispersion span 0.14 eV, or 17% of r²SCAN+rVV10's value.", "zero_point_term_to_add_eV": {"r²SCAN+rVV10": -0.04}}, {"quantity": "adsorption energy", "definition": "The energy of the path's start less that of the reactants apart. It's negative where the gas binds, before it reacts. Only places near the reacting sites were searched.", "eV": {"r²SCAN+rVV10": -0.32, "HSE06-D3(BJ)": -0.28, "rev-vdW-DF2": -0.28, "RPBE": -0.04, "ωB97M-V on a cluster": -0.27}, "agreement": "The slab's 3 methods with dispersion agree on the sign, and span 0.04 eV, or 12% of r²SCAN+rVV10's value. RPBE, without dispersion, has the same sign as r²SCAN+rVV10.", "zero_point_term_to_add_eV": {"r²SCAN+rVV10": 0.06}}, {"quantity": "reaction energy", "definition": "The energy of the path's end less that of the reactants apart. It's negative where the step releases energy. The product is the minimum in which this path ends, and may not be the lowest.", "eV": {"r²SCAN+rVV10": 0.27, "HSE06-D3(BJ)": 0.42, "rev-vdW-DF2": 0.3, "RPBE": 0.57, "ωB97M-V on a cluster": 0.31}, "agreement": "The slab's 3 methods with dispersion agree on the sign, and span 0.15 eV, or 56% of r²SCAN+rVV10's value. RPBE, without dispersion, has the same sign as r²SCAN+rVV10.", "zero_point_term_to_add_eV": {"r²SCAN+rVV10": -0.02}}], "rate_constants": {"about": "log₁₀ of rates in s⁻¹ over one saddle at one site, by harmonic transition-state theory. Each takes its method's energies, and r²SCAN+rVV10's quantum vibrations of the atoms that the zero-point terms cover, with those under 50 cm⁻¹ raised to that. The spread is that of the methods with dispersion. It isn't the whole error, since tunnelling, other paths, anharmonic motion and the other atoms' entropy are left out. None is given where a barrier is too low for the theory, or from a molecule that the method binds by under 3kT. They haven't been checked against measurements, and aren't rates of growth or etching.", "tables": [{"of": "From the gas over the saddle. It's for a free site and an ideal gas at 1 Torr, and holds while adsorbed molecules mostly desorb again. None is given where they would mostly fill the site.", "rates": [{"celsius": 25, "log10_per_second": {"r²SCAN+rVV10": -14.9, "HSE06-D3(BJ)": -18.0, "rev-vdW-DF2": -13.7, "RPBE": -20.6, "ωB97M-V on a cluster": -18.7}, "spread_in_decades": 5.0}, {"celsius": 250, "log10_per_second": {"r²SCAN+rVV10": -7.5, "HSE06-D3(BJ)": -9.3, "rev-vdW-DF2": -6.8, "RPBE": -10.8, "ωB97M-V on a cluster": -9.7}, "spread_in_decades": 2.9}, {"celsius": 600, "log10_per_second": {"r²SCAN+rVV10": -3.4, "HSE06-D3(BJ)": -4.5, "rev-vdW-DF2": -3.0, "RPBE": -5.4, "ωB97M-V on a cluster": -4.7}, "spread_in_decades": 1.7}]}, {"of": "From the path's start over the saddle. The molecule can desorb instead, so this doesn't rank gases by how readily they react.", "rates": [{"celsius": 25, "log10_per_second": {"r²SCAN+rVV10": -10.5, "HSE06-D3(BJ)": -12.9, "rev-vdW-DF2": -8.6, "RPBE": null, "ωB97M-V on a cluster": -13.5}, "spread_in_decades": 4.9}, {"celsius": 250, "log10_per_second": {"r²SCAN+rVV10": -1.3, "HSE06-D3(BJ)": -2.7, "rev-vdW-DF2": -0.2, "RPBE": null, "ωB97M-V on a cluster": -3.0}, "spread_in_decades": 2.8}, {"celsius": 600, "log10_per_second": {"r²SCAN+rVV10": 3.6, "HSE06-D3(BJ)": null, "rev-vdW-DF2": null, "RPBE": null, "ωB97M-V on a cluster": null}}]}, {"of": "Backwards from the path's end over the saddle.", "rates": [{"celsius": 25, "log10_per_second": {"r²SCAN+rVV10": -0.8, "HSE06-D3(BJ)": -1.4, "rev-vdW-DF2": 0.9, "RPBE": -1.5, "ωB97M-V on a cluster": -4.0}, "spread_in_decades": 4.9}, {"celsius": 250, "log10_per_second": {"r²SCAN+rVV10": 4.9, "HSE06-D3(BJ)": 4.6, "rev-vdW-DF2": 5.9, "RPBE": 4.5, "ωB97M-V on a cluster": 3.1}, "spread_in_decades": 2.8}, {"celsius": 600, "log10_per_second": {"r²SCAN+rVV10": 8.0, "HSE06-D3(BJ)": 7.8, "rev-vdW-DF2": 8.5, "RPBE": 7.7, "ωB97M-V on a cluster": 6.9}, "spread_in_decades": 1.6}]}]}, "notes": ["A separate search over sites and conformers found no product of this equation alone that lies more than 0.05 eV below this path's."], "states": {"about": "All of these are r²SCAN+rVV10's, unless a key names another method. An atom's number is its place in the cell, and a bonded neighbour is any atom within about 1.3 times the sum of the covalent radii, which at a saddle can be a mere contact. Energies count from the surface before the step, with any arriving gas far away. An imaginary wavenumber is from DFT's curvature along a direction that the optimiser's model gave, so its size is roughly a lower limit. Stiff vibrations are the harmonic ones above 1300 cm⁻¹, of the atoms around the reacting bonds alone. A slab's gap and edges are those of the whole thin slab at its k-points, surface states and underside included, so they aren't the material's own. Those points omit Γ, so they can overstate even the slab's gap, and serve only to compare states. Where a molecule has no bound empty level, its LUMO is a state of its box. The dipole is the whole cell's, and is positive where its positive end is on top. Bader's charges are left out where their basins were doubtful, and on a slab with covalent bonds between like atoms, where their signs can mislead. Hirshfeld's are on another scale, and are usually several times smaller. ", "in_order": [{"state": "the surface before the step", "is": "a minimum", "lengths_Å": {"Ge49–Ge45": 2.43}, "stiff_vibrations_per_cm": [2070, 2075], "bonded_neighbours_Å": {"Ge45": "Ge49 2.43, Ge28 2.44, Ge39 2.45, Ge37 2.45", "Ge49": "F84 1.78, Ge45 2.43, Ge57 2.44, Ge55 2.44"}, "hirshfeld_charges_e": {"Ge45": -0.01, "Ge49": 0.18}, "gap_eV": {"r²SCAN+rVV10": 2.13, "HSE06-D3(BJ)": 2.48}, "band_edges_from_the_vacuum_eV": {"r²SCAN+rVV10": {"highest_filled": -5.18, "lowest_empty": -3.05}, "HSE06-D3(BJ)": {"highest_filled": -5.36, "lowest_empty": -2.88}}, "dipole_e_Å": -0.17}, {"state": "the arriving gas", "is": "a molecule of H₂O", "lengths_Å": {"O85–H86": 0.96}, "stiff_vibrations_per_cm": [1629, 3778, 3882], "bonded_neighbours_Å": {"O85": "H86 0.96, H87 0.96", "H86": "O85 0.96"}, "hirshfeld_charges_e": {"O85": -0.31, "H86": 0.15}, "homo_lumo_gap_eV": {"r²SCAN+rVV10": 7.19, "HSE06-D3(BJ)": 7.95}}, {"state": "the path's start", "is": "a minimum", "energy_eV": -0.32, "lengths_Å": {"Ge49–O85": 4.61, "Ge45–H86": 5.82, "O85–H86": 0.96, "Ge49–Ge45": 2.44}, "stiff_vibrations_per_cm": [1645, 2072, 2075, 3677, 3832], "bonded_neighbours_Å": {"Ge45": "Ge49 2.44, Ge28 2.45, Ge39 2.45, Ge37 2.45", "Ge49": "F84 1.80, Ge45 2.44, Ge57 2.44, Ge55 2.44", "O85": "H86 0.96, H87 0.97", "H86": "O85 0.96"}, "hirshfeld_charges_e": {"Ge45": -0.01, "Ge49": 0.18, "O85": -0.29, "H86": 0.15}, "gap_eV": {"r²SCAN+rVV10": 2.11, "HSE06-D3(BJ)": 2.46}, "dipole_e_Å": -0.14}, {"state": "the saddle", "is": "a saddle", "energy_eV": 1.1, "lengths_Å": {"Ge49–O85": 1.91, "Ge45–H86": 1.84, "O85–H86": 1.2, "Ge49–Ge45": 3.72}, "angles_deg": {"H86–O85–Ge49": 95, "Ge45–Ge49–O85": 55, "O85–H86–Ge45": 179, "Ge49–Ge45–H86": 31}, "imaginary_wavenumber_per_cm": 698, "stiff_vibrations_per_cm": [1331, 2060, 2062, 3661], "bonded_neighbours_Å": {"Ge45": "H86 1.84, Ge37 2.45, Ge39 2.45, Ge28 2.45", "Ge49": "F84 1.75, O85 1.91, Ge55 2.45, Ge57 2.45", "O85": "H87 0.97, H86 1.20, Ge49 1.91", "H86": "O85 1.20, Ge45 1.84"}, "hirshfeld_charges_e": {"Ge45": -0.06, "Ge49": 0.34, "O85": -0.19, "H86": 0.03}, "gap_eV": {"r²SCAN+rVV10": 1.92, "HSE06-D3(BJ)": 2.29}, "dipole_e_Å": -0.1}, {"state": "the path's end", "is": "a minimum", "energy_eV": 0.27, "lengths_Å": {"Ge49–O85": 1.79, "Ge45–H86": 1.54, "O85–H86": 2.43, "Ge49–Ge45": 3.87}, "stiff_vibrations_per_cm": [2032, 2064, 2067, 3775], "bonded_neighbours_Å": {"Ge45": "H86 1.54, Ge28 2.43, Ge39 2.44, Ge37 2.44", "Ge49": "F84 1.77, O85 1.79, Ge57 2.46, Ge55 2.46", "O85": "H87 0.97, Ge49 1.79", "H86": "Ge45 1.54"}, "hirshfeld_charges_e": {"Ge45": 0.06, "Ge49": 0.33, "O85": -0.31, "H86": -0.08}, "gap_eV": {"r²SCAN+rVV10": 2.15, "HSE06-D3(BJ)": 2.5}, "dipole_e_Å": -0.2}]}, "structures": {"about": "Positions in Å of the reacting groups and the atoms that hold them, with the vacuum along +z. The minima and saddles are r²SCAN+rVV10's. The slab is periodic in its plane, so two bonded atoms may be printed a cell apart.", "the path's start": "Ge28 6.00 1.42 11.22; Ge37 3.99 -1.43 13.23; Ge39 8.01 -1.43 13.22; Ge45 6.00 -0.03 13.19; Ge49 6.00 1.46 15.12; Ge55 3.98 2.81 15.23; Ge57 8.03 2.81 15.22; F84 6.02 0.37 16.55; O85 5.93 -2.11 18.06; H86 6.74 -2.10 18.59; H87 5.94 -1.25 17.61", "the saddle": "Ge28 6.00 1.38 11.29; Ge37 4.06 -1.42 13.19; Ge39 7.93 -1.41 13.18; Ge45 6.00 0.07 13.37; Ge49 6.01 2.47 16.21; Ge55 3.81 3.06 15.32; Ge57 8.21 3.08 15.31; F84 6.05 2.81 17.93; O85 5.95 0.56 16.37; H86 5.98 0.36 15.19; H87 6.75 0.18 16.76", "the path's end": "Ge28 6.00 1.41 11.19; Ge37 3.99 -1.43 13.24; Ge39 8.01 -1.43 13.24; Ge45 6.00 -0.05 13.13; Ge49 6.01 2.20 16.28; Ge55 3.87 2.99 15.35; Ge57 8.14 3.00 15.34; F84 6.02 2.90 17.91; O85 6.01 0.46 16.70; H86 6.00 0.93 14.32; H87 6.02 0.38 17.67"}, "run_times": ["search for the step's paths with the learned potential PET-MAD and D3(BJ) (87 atoms): 1,849 s on 16 vCPUs (AMD EPYC).", "starts for a second search with the learned potential PET-MAD and D3(BJ) (87 atoms): 246 s on 8 vCPUs (AMD EPYC).", "searches for saddles and their ends with a learned potential, and not DFT (87 atoms): 57 s on one shared H100.", "single points on a second search's paths with the learned potential PET-MAD and D3(BJ) (87 atoms): 38 s on 4 vCPUs (AMD EPYC).", "search for the lowest product with the learned potential PET-MAD and D3(BJ) (87 atoms): 304 s on 16 vCPUs (AMD EPYC).", "first guesses at the step's saddles with the learned potential PET-MAD and D3(BJ) (87 atoms): 337 s on 16 vCPUs (AMD EPYC).", "relaxations with a learned potential, and not DFT (87 atoms): 66 s on one shared H100.", "checks of the proposed structures with the learned potential PET-MAD and D3(BJ) (87 atoms): 19 s on 8 vCPUs (AMD EPYC).", "single points of a molecule or a capped cluster in HSE06-D3(BJ), ωB97M-V, r²SCAN+rVV10, in a triple-zeta basis, in PySCF, 4 runs (23 to 26 atoms): 233 to 362 s each on 16 vCPUs (AMD EPYC, Intel Xeon).", "single points of a molecule or a capped cluster in HSE06-D3(BJ), ωB97M-V, r²SCAN+rVV10, in a triple-zeta basis, in PySCF (3 atoms): 12 s on 8 vCPUs (AMD EPYC)."]}